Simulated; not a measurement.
{"formula": "Mn6FeCo", "space_group": "P4/mmm", "property": "relaxed structure and formation energy", "method": {"name": "r²SCAN", "program": "dft", "known_error": "On magnetic metals in our tests, it missed measured formation enthalpies by 0.08 eV per atom and volumes by 2% on average. Its competing phases and elements may have used one too. Put on one zero, their energies agreed within 0.13 meV per atom in nine of ten, but about one magnetic run in fifty ended in another state."}, "notes": ["A learned potential took the relaxation's first steps, and DFT finished it. No distortion of lower symmetry was looked for, except any that an order of spins or orbitals brings, so the crystal may be unstable against one.", "The hull is built from a list of measured and predicted phases of these elements, in the same method. Most of those were relaxed by a learned potential and then loosely by DFT, which in a few left the potential's cell as it was.", "In our tests the cohesive energies of 22 transition metals missed by 0.4 eV per atom on average, and a compound carries its elements' errors in proportion.", "The states at the Fermi level are averaged over about 0.1 eV.", "A label such as Mn1 counts that element's sites, in the structure's order.", "The formation energy is relative to antiferromagnetic δ-Mn (lower in r²SCAN than its usual form), ferromagnetic bcc Fe and ferromagnetic fcc Co (lower in r²SCAN than its usual form).", "r²SCAN puts the magnetic metals Cr, Fe and Co too low in energy beside many of their compounds, so one that has been made can seem unstable, most of all where that element is among its competing phases. In our tests, the formation energies of CoSb, Co₂P, Zr₂Co, HfCo₂, FeGe, FeSi and Cr₃Si lay about 0.1 to 0.2 eV per atom above measured ones, but those of Pt's alloys with Cr or Fe (CrPt₃, FePt, FePt₃ and Fe₃Pt) lay about as far below.", "r²SCAN can give a metal moments that are too large, or that the real one lacks, and can choose the wrong order.", "r²SCAN's large moments on Mn made several metals' volumes over 5% too large in our tests."], "caution": "Some of these results are doubtful; see the notes after them.", "structure": {"cell": {"a": 5.597, "c": 3.252}, "sites": [["Mn", "2e", 0, 0.5, 0.5], ["Mn", "4j", 0.2491, 0.2491, 0], ["Fe", "1b", 0, 0, 0.5], ["Co", "1d", 0.5, 0.5, 0.5]], "relaxed_in": "r²SCAN", "before_relaxation": {"source": "a calculated one from the Alexandria database", "space_group": "Cmmm", "cell": {"a": 7.014, "b": 7.1, "c": 3.573}, "sites": [["Mn", "4e", 0.25, 0.25, 0], ["Mn", "4h", 0.25, 0, 0.5], ["Mn", "4j", 0, 0.2505, 0.5], ["Fe", "2a", 0, 0, 0], ["Co", "2b", 0.5, 0, 0]]}}, "values": {"formation_energy_eV_per_atom": -0.026, "energy_above_hull_meV_per_atom": 59, "cohesive_energy_eV_per_atom": 3.62, "band_gap_eV": 0.0, "states_at_fermi_level_per_eV_per_atom": 0.35, "unenhanced_sommerfeld_coefficient_mJ_per_K2_per_mol_of_atoms": 0.84, "density_g_per_cm3": 7.24, "volume_Å3_per_atom": 12.74, "magnetic_order": "ferrimagnetic", "kind_of_order_is_decided_in_this_method": true, "net_moment_μB_per_formula_unit": 8.84, "dimensions_of_bonding": 3, "is_polar": false, "nearest_neighbours_Å": {"Mn–Fe": 2.56, "Mn–Mn": 2.56, "Mn–Co": 2.57}, "neighbours": {"Mn1": "8 Mn at 2.56 Å, 2 Fe at 2.80 Å and 2 Co at 2.80 Å [cuboctahedron]", "Mn2": "2 Fe at 2.56 Å, 8 Mn (4 at 2.56, 2 at 2.79 and 2 at 2.81 Å) and 2 Co at 2.57 Å [cuboctahedron]", "Fe": "12 Mn (8 at 2.56 and 4 at 2.80 Å) [cuboctahedron]", "Co": "12 Mn (8 at 2.57 and 4 at 2.80 Å) [cuboctahedron]"}, "shortest_distances_of_other_pairs_Å": {"Fe–Fe": 3.25, "Co–Co": 3.25, "Fe–Co": 3.96}, "lowest_mixture_of_other_formulas": [{"formula": "Mn", "share_of_atoms": 0.5}, {"formula": "Mn2Co", "space_group": "I4/mmm", "share_of_atoms": 0.375, "formation_energy_eV_per_atom": -0.227, "structure_is_from": "our own calculations"}, {"formula": "Fe", "share_of_atoms": 0.125}], "energy_above_that_mixture_meV_per_atom": 59}, "notes_on_the_results": {"notes": ["The crystal's relaxation moved far from the starting structure.", "The crystal's relaxation began in space group Cmmm with 8 atoms in the primitive cell, and ended within 0.03 Å of the higher symmetry of space group P4/mmm.", "No other structure of this formula was found to lie lower."]}, "run_times": {"relaxation_and_ground_state": ["The learned potential PET-OMat, first guess at the structure, which DFT may not use (8 atoms): 10 s on 4 vCPUs (AMD EPYC).", "r²SCAN single point, 29 runs (spin-polarised): from 7 s (8 atoms, 80 k-points) to 34 s (8 atoms, 350 k-points, light settings) on 4 vCPUs, summing to 11 min.", "r²SCAN single point, 30 runs (spin-polarised): from 7 s (8 atoms, 350 k-points, light settings) to 33 s (16 atoms, 192 k-points, light settings) on 16 vCPUs (AMD EPYC), summing to 8.1 min.", "r²SCAN relaxation, 2 runs (8 atoms, 448 k-points, spin-polarised): 6.0 min (20 steps) and 7.4 min (24 steps) on 16 vCPUs (AMD EPYC).", "r²SCAN relaxation, 11 runs (spin-polarised): from 12 s (8 atoms, 360 k-points, 4 steps) to 65 s (16 atoms, 192 k-points, 12 steps) on 16 vCPUs (AMD EPYC), summing to 4.2 min.", "r²SCAN single point, 7 runs (spin-polarised, light settings): from 53 s (8 atoms, 350 k-points) to 6.3 min (16 atoms, 192 k-points) on 16 vCPUs (AMD EPYC), summing to 14 min.", "r²SCAN single point, 8 runs (8 atoms, spin-polarised, light settings): from 15 s to 3.4 min (both of those: 400 k-points) on 4 vCPUs, summing to 12 min.", "r²SCAN single point, with its SCF unconverged, 3 runs (8 atoms, spin-polarised, light settings): from 2.6 min (350 k-points) to 4.6 min (512 k-points) on 4 vCPUs (AMD EPYC), summing to 10 min.", "r²SCAN single point with band energies (8 atoms, 882 k-points, bands at 212 k-points, spin-polarised): 15 s on 16 vCPUs (AMD EPYC).", "Together these used 13 vCPU-hours."]}}